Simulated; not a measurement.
{"reaction": "MoCp2H2 + NH3 → MoCpH2(NH2) + CpH", "what": "Exchange of Cp in bis(cyclopentadienyl)dihydridomolybdenum with NH3, in the gas", "ligands": {"Cp": "cyclopentadienyl", "NH2": "amido"}, "about": "Each species is calculated as one uncharged molecule in vacuum, in its lowest form found, whatever its form in a real solid, liquid or vapour. Molecules are chosen to fill series, and some have never been made.", "series": ["Exchange of X in MoH2X2 with NH3, in the gas"], "method": {"program": "The DFT code, in Gaussian basis sets, with all electrons and scalar relativity (X2C).", "structures": "Shapes, conformers and spins were searched with the learned potential OrbMol-v2. The lowest few of each spin were then relaxed in PBE0-D3(BJ), which also gave the harmonic vibrations. That used x2c-TZVPPall on C and H, and the energies' basis on other atoms.", "energies": "Single points on those structures, each with a search for lower electronic states, in x2c-TZVPPall (quadruple zeta from K on) with added diffuse functions, and with no counterpoise correction. Open shells are unrestricted, and so is a singlet where that lowers it. Each species has the spin that is lowest in ωB97M-V, which is the main method. ωB97M(2) is a double hybrid. Its second-order term can fail badly for a partly filled d shell, above all in the first row.", "CCSD(T)": "On restricted Hartree–Fock orbitals, in x2c-TZVPPall, plus MP2's change on going to x2c-QZVPPall with added diffuse functions. Hf to Hg instead have cc-pwCVTZ-PP and cc-pwCVQZ-PP, with core potentials. The valence is correlated, with any shells just under it, and the rest is frozen. It isn't extrapolated to a complete basis.", "thermal_terms": "An ideal gas at 1 bar, of rigid rotors with PBE0-D3(BJ)'s unscaled harmonic vibrations. The entropy of modes under about 100 cm⁻¹ is damped by Grimme's formula. Only one conformer counts, so entropies and free energies of floppy molecules are rough. All the methods share these terms, and the spin–orbit shift.", "charges_and_bond_orders": "Intrinsic charges and spin populations come from the DFT code's own form of intrinsic atomic orbitals, and bond orders are Wiberg–Mayer indices in similar orbitals.", "spin_orbit_coupling": "Its shift is that of self-consistent two-component PBE0, in a triple-zeta basis with spin–orbit core potentials on heavy atoms. A light degenerate radical has its first-order lowering instead, and a free F, Cl or Br atom has its hydride's shift plus that lowering (an atom's from the DFT code's built-in PBE atom)."}, "check_against_measurements": "This reaction counts as unchecked, as the check had too few cases like it. On 30 measured exchange enthalpies (nearly all the mean, per ligand, of replacing all of a centre's halides, methyls or hydrides with HF or water), ωB97M-V is off by a mean of 5 kJ/mol (11%), and passes the marks that were set beforehand.", "check_of_the_search": "Of 139 random reactions that were searched again, with 2.5 times the effort and other random starts, 0 of 263 species and 2 of 32 saddles came out over 4 kJ/mol lower. The largest fall in a barrier was 41 kJ/mol (13%). The reaction enthalpies moved by a mean of 0.1 kJ/mol (0.04%). That leaves out 1 whose repeat hadn't ended.", "doubts": ["Some of these results are doubtful; see the notes after them."], "products_less_reactants": {"enthalpy_at_298_K_kJ_per_mol": {"ωB97M-V": 217.3, "PBE0-D3(BJ)": 219.8, "r²SCAN-D4": 206.4, "ωB97M(2)": 242.7, "CCSD(T)": 228.6}, "agreement": "The 5 values agree on its sign. They span 36 kJ/mol, or 17% of ωB97M-V's.", "its_parts_kJ_per_mol": {"ωB97M-V electronic energy": 226.0, "spin–orbit shift": -0.2, "PBE0-D3(BJ) zero-point energy": -8.4, "heating to 298 K": -0.2}, "PBE0-D3(BJ)_entropy_at_298_K_J_per_mol_K": 63, "ωB97M-V_Gibbs_energy_at_1_bar_kJ_per_mol": {"298 K": 198, "500 K": 185, "700 K": 171}, "D3(BJ)_dispersion's_part_of_PBE0's_value_kJ_per_mol": 13.9}, "barrier": {"path": "One step, in the reactant's spin, in which one molecule of the co-reactant binds to the centre, and passes a hydrogen to the leaving ligand's donor atom. No other mechanism was searched, and one may be faster. Any complex of the two reactants isn't calculated here. Where a Lewis acid meets a base such as NH3 or H2O, the barrier from their complex can be higher by 100 kJ/mol or more.", "search": "It's the lowest found in 24 tries with the learned potential OrbMol-v2, refined in PBE0-D3(BJ). Only the potential's own saddle, which lies close by, was followed downhill to both sides.", "check_against_measurements": "This kind of step is unchecked, as the check had no such case. A check on 9 measured activation energies (of β-hydride elimination from alkyls of B, Al and Ga, and of the decay of SiH4, Si2H6 and GeH4) missed its marks, as only 5 gave a saddle in PBE0. With ωB97M-V added for such saddles, 9 of the same cases give one, and ωB97M-V is off by a mean of 10 kJ/mol (6.3%), and most on Si2H6, whose saddle lies under its products. Its changes between like molecules are 83% off, and too few are clear for a verdict.", "from_the_separate_reactants_to_the_saddle_without_tunnelling": {"enthalpy_at_298_K_kJ_per_mol": {"ωB97M-V": 223.3, "PBE0-D3(BJ)": 194.3, "r²SCAN-D4": 172.9, "ωB97M(2)": 217.2, "CCSD(T)": 210.7}, "agreement": "The 5 values agree on its sign. They span 50 kJ/mol, or 23% of ωB97M-V's.", "its_parts_kJ_per_mol": {"ωB97M-V electronic energy": 232.6, "spin–orbit shift": -0.1, "PBE0-D3(BJ) zero-point energy": -3.7, "heating to 298 K": -5.5}, "PBE0-D3(BJ)_entropy_at_298_K_J_per_mol_K": -151, "ωB97M-V_Gibbs_energy_at_1_bar_kJ_per_mol": {"298 K": 268, "500 K": 299, "700 K": 329}, "D3(BJ)_dispersion's_part_of_PBE0's_value_kJ_per_mol": -14.5}, "saddle_in_PBE0-D3(BJ)": {"imaginary_wavenumber_cm⁻¹": 1160, "breaking": [{"bond": "N–H", "length_Å": 1.409, "order": 0.35}, {"bond": "Mo–C", "length_Å": 3.052, "order": 0.06}], "forming": [{"bond": "C–H", "length_Å": 1.287, "order": 0.51}, {"bond": "Mo–N", "length_Å": 2.122, "order": 0.62}], "moving_hydrogen's_intrinsic_charge_e": 0.23, "centre's_intrinsic_charge_e": 0.85, "atoms_Å": "Mo 0.000 0.000 0.000; C -1.438 1.411 -1.077; C -1.829 1.289 0.291; C -0.799 1.844 1.092; C 0.228 2.289 0.231; C -0.173 2.032 -1.110; H -2.014 1.098 -1.932; H -2.749 0.858 0.650; H -0.787 1.898 2.168; H 1.151 2.750 0.536; H 0.382 2.292 -1.995; C -0.629 -2.949 0.474; C 0.579 -3.068 -0.279; C 0.618 -2.148 -1.308; C -0.663 -1.494 -1.433; C -1.374 -1.860 -0.244; H -1.135 -3.829 0.863; H 1.398 -3.727 -0.018; H 1.438 -2.027 -2.001; H -1.061 -1.127 -2.368; H -2.439 -1.712 -0.117; H 1.036 0.214 -1.281; H 1.592 0.324 0.468; N 0.145 -0.972 1.881; H -0.149 -2.287 1.469; H -0.688 -0.811 2.436; H 0.943 -0.774 2.471"}}, "rates": {"method": "Transition-state theory for this one path, with no tunnelling or recrossing, for a free precursor molecule in 100 Pa of the co-reactant. It's capped where the step or its reverse would outrun the collisions of hard spheres 5 Å across. Where the two bind by over about 90 kJ/mol, most of the precursor can be held as their complex, and reacts more slowly than this. It's the forward rate alone, in the high-pressure limit, so a small molecule at a reactor's pressure can be far slower, and a surface far faster. The rates aren't checked against measurements, and an error of 10 kJ/mol changes one 8-fold at 300 °C. The methods share their entropies, whose error can be tenfold too, and isn't in the spread.", "200 °C": {"log10_of_the_rate_per_s": {"ωB97M-V": -22.6, "PBE0-D3(BJ)": -19.4, "r²SCAN-D4": -17.0, "ωB97M(2)": -21.9, "CCSD(T)": -21.2}, "spread_across_methods_in_powers_of_ten": 5.6, "in_ωB97M-V": {"set_by": "the saddle", "ΔH_kJ_per_mol": 223, "log10_of_the_prefactor_of_exp(−ΔH/RT)_per_s": 2.1}}, "300 °C": {"log10_of_the_rate_per_s": {"ωB97M-V": -18.2, "PBE0-D3(BJ)": -15.5, "r²SCAN-D4": -13.6, "ωB97M(2)": -17.6, "CCSD(T)": -17.0}, "spread_across_methods_in_powers_of_ten": 4.6, "in_ωB97M-V": {"set_by": "the saddle", "ΔH_kJ_per_mol": 224, "log10_of_the_prefactor_of_exp(−ΔH/RT)_per_s": 2.2}}, "400 °C": {"log10_of_the_rate_per_s": {"ωB97M-V": -15.1, "PBE0-D3(BJ)": -12.8, "r²SCAN-D4": -11.2, "ωB97M(2)": -14.6, "CCSD(T)": -14.1}, "spread_across_methods_in_powers_of_ten": 3.9, "in_ωB97M-V": {"set_by": "the saddle", "ΔH_kJ_per_mol": 225, "log10_of_the_prefactor_of_exp(−ΔH/RT)_per_s": 2.4}}}, "species": [{"species": "MoCp2H2", "name": "bis(cyclopentadienyl)dihydridomolybdenum", "formula": "C10H12Mo", "spin": "singlet", "spins_tried": ["singlet", "triplet"], "starts_relaxed": {"by the learned potential": 38, "by DFT, until clearly higher": 2}, "in_PBE0-D3(BJ)": {"bonds_to_the_centre": [{"ligand": "Cp", "count": 2, "binds": "by 5 of its 5 possible donor atoms", "distances_Å": {"Mo–C": [2.227, 2.267, 2.267, 2.317, 2.317]}, "sum_of_those_bonds'_orders": 1.72, "ligand's_intrinsic_charge_e": -0.21}, {"ligand": "H", "count": 2, "distances_Å": {"Mo–H": 1.675}, "bond_order": 0.76, "relaxed_force_constant_N_per_m": 215, "ligand's_intrinsic_charge_e": -0.12}], "angles_degrees": {"Cp–Mo–Cp": [153], "Cp–Mo–H": [100, 101], "H–Mo–H": [75]}, "centre's_charge_e": {"intrinsic": 0.64, "Bader": 1.28}, "dipole_moment_D": 1.26, "highest_filled_level_eV": -4.93, "orbital_gap_eV": 4.6, "zero_point_energy_kJ_per_mol": 487.4, "entropy_at_298_K_J_per_mol_K": 386, "strongest_harmonic_infrared_bands_[cm⁻¹,km/mol]": [[775, 93], [819, 45], [1035, 20], [1933, 33], [1954, 54]], "atoms_Å": "Mo 0.000 0.000 0.000; C -1.626 1.579 -0.051; C -1.575 0.971 1.240; C -0.318 1.282 1.842; C 0.394 2.089 0.920; C -0.402 2.270 -0.232; H -2.453 1.563 -0.741; H -2.366 0.399 1.697; H 0.013 1.003 2.828; H 1.384 2.489 1.068; H -0.120 2.830 -1.108; C -1.002 -1.951 0.388; C 0.339 -2.066 0.867; C 1.191 -1.969 -0.262; C 0.396 -1.791 -1.415; C -0.968 -1.774 -1.028; H -1.892 -2.018 0.992; H 0.650 -2.244 1.882; H 2.267 -2.012 -0.242; H 0.765 -1.675 -2.420; H -1.814 -1.693 -1.690; H 0.492 0.536 -1.509; H 1.643 0.276 0.162"}}, {"species": "NH3", "name": "ammonia", "formula": "H3N", "smiles": "N", "spin": "singlet"}, {"species": "MoCpH2(NH2)", "name": "amido(cyclopentadienyl)dihydridomolybdenum", "formula": "C5H9MoN", "spin": "singlet", "spins_tried": ["singlet", "triplet"], "electronic_energies_of_other_low_spins_over_this_one_kJ_per_mol": {"triplet": {"ωB97M-V": 19.4, "PBE0-D3(BJ)": 19.0, "r²SCAN-D4": 16.9, "ωB97M(2)": 38.0}}, "starts_relaxed": {"by the learned potential": 66, "by DFT, until clearly higher": 2}, "in_PBE0-D3(BJ)": {"bonds_to_the_centre": [{"ligand": "Cp", "count": 1, "binds": "by 5 of its 5 possible donor atoms", "distances_Å": {"Mo–C": [2.171, 2.215, 2.231, 2.341, 2.366]}, "sum_of_those_bonds'_orders": 2.04, "ligand's_intrinsic_charge_e": -0.2}, {"ligand": "H", "count": 1, "distances_Å": {"Mo–H": 1.665}, "bond_order": 0.86, "relaxed_force_constant_N_per_m": 220, "ligand's_intrinsic_charge_e": -0.12}, {"ligand": "H", "count": 1, "distances_Å": {"Mo–H": 1.675}, "bond_order": 0.82, "relaxed_force_constant_N_per_m": 208, "ligand's_intrinsic_charge_e": -0.16}, {"ligand": "NH2", "count": 1, "distances_Å": {"Mo–N": 1.934}, "bond_order": 1.03, "relaxed_force_constant_N_per_m": 354, "ligand's_intrinsic_charge_e": -0.27}], "angles_degrees": {"Cp–Mo–H": [96, 98], "Cp–Mo–N": [160], "H–Mo–H": [83], "H–Mo–N": [92, 101]}, "centre's_charge_e": {"intrinsic": 0.75, "Bader": 1.45}, "dipole_moment_D": 1.73, "highest_filled_level_eV": -5.18, "orbital_gap_eV": 3.81, "zero_point_energy_kJ_per_mol": 325.8, "entropy_at_298_K_J_per_mol_K": 369, "strongest_harmonic_infrared_bands_[cm⁻¹,km/mol]": [[287, 53], [509, 78], [658, 125], [1923, 89], [1971, 85]], "atoms_Å": "Mo 0.000 0.000 0.000; C -0.439 -1.733 1.233; C 0.881 -1.906 0.706; C 1.715 -0.917 1.304; C 0.941 -0.136 2.167; C -0.398 -0.598 2.112; H -1.295 -2.359 1.036; H 1.207 -2.672 0.022; H 2.762 -0.776 1.096; H 1.286 0.719 2.724; H -1.225 -0.193 2.673; H 1.521 0.188 -0.648; H 0.303 1.510 0.659; N -0.843 0.503 -1.667; H -0.380 0.603 -2.558; H -1.748 0.959 -1.707"}}, {"species": "CpH", "name": "cyclopentadiene", "formula": "C5H6", "smiles": "C1=CCC=C1", "spin": "singlet"}], "notes_on_the_results": {"doubts": ["In ωB97M-V the triplet of MoCpH2(NH2) is only 19 kJ/mol higher, which is too little to be sure of its spin."]}, "run_times": ["search over shapes, conformers and spins, with the learned potential OrbMol-v2, 4 runs (4 to 23 atoms): 11 to 187 s each on 4 vCPUs (AMD EPYC, Intel Xeon).", "PBE0-D3(BJ) relaxations and vibrations, in the DFT code, 2 runs (16 to 23 atoms): 278 to 639 s each on 8 vCPUs (AMD EPYC, Intel Xeon).", "single points in four functionals, with PBE0's charges and bond orders, in the DFT code, 3 runs (16 to 23 atoms): 150 to 445 s each on 8 vCPUs (AMD EPYC).", "PBE0-D3(BJ) relaxations and vibrations, in the DFT code, 2 runs (4 to 11 atoms): 7 to 23 s each on 4 vCPUs (AMD EPYC).", "single points in four functionals, with PBE0's charges and bond orders, in the DFT code, 2 runs (4 to 11 atoms): 15 to 40 s each on 4 vCPUs (AMD EPYC).", "PBE0 single points without and with spin–orbit coupling, in the DFT code, 2 runs (23 to 27 atoms): 32 to 36 s each on 8 vCPUs (AMD EPYC, Intel Xeon).", "CCSD(T) in a triple-zeta basis, and MP2 in a quadruple-zeta one, in the DFT code, 2 runs (23 to 27 atoms): 34 to 51 s each on one H200.", "PBE0 single points without and with spin–orbit coupling, in the DFT code, 3 runs (4 to 16 atoms): 3 to 44 s each on 4 vCPUs (AMD EPYC).", "CCSD(T) in a triple-zeta basis, and MP2 in a quadruple-zeta one, in the DFT code (4 atoms): 3 s on 4 vCPUs (AMD EPYC).", "CCSD(T) in a triple-zeta basis, and MP2 in a quadruple-zeta one, in the DFT code (16 atoms): 213 s on 16 vCPUs (AMD EPYC).", "CCSD(T) in a triple-zeta basis, and MP2 in a quadruple-zeta one, in the DFT code (11 atoms): 24 s on 8 vCPUs (AMD EPYC).", "search for the saddle point, with the learned potential OrbMol-v2 (27 atoms): 703 s on 4 vCPUs (AMD EPYC).", "PBE0-D3(BJ) saddle search and vibrations, in the DFT code (27 atoms): 179 s on 16 vCPUs (AMD EPYC).", "single points in four functionals, with PBE0's charges and bond orders, in the DFT code (27 atoms): 303 s on 16 vCPUs (AMD EPYC)."]}